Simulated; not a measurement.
{"formula": "La2O3", "space_group": "P-3m1", "property": "the elastic constants, and the bulk, shear and Young's moduli", "method": {"name": "small strains, starting from the crystal as relaxed in PBE+D3", "program": "our DFT code", "run_in": "PBE+D3", "as_run": ["Our DFT code strained the relaxed crystal, in PBE+D3."], "by_quantity": ["bulk modulus: PBE+D3, Hill's mean"], "in_general": "The cell is strained slightly along each independent direction, its atoms are relaxed, and the elastic constants are read from the stresses, in the ground state's own method and magnetic order. The moduli are Hill's means for a dense polycrystal at 0 K. They say how a perfect crystal gives at first, and nothing of when it yields or breaks. Our DFT code, VASP or ABINIT gives the forces and stresses, and our own scripts fit the constants to them. Outside our DFT code they also relax the atoms, and they correct VASP's stress for its cutoff."}, "notes": ["Our DFT code strained the relaxed crystal, in PBE+D3."], "caution": "Some of these results are doubtful; see the notes after them.", "structure": {"cell": {"a": 3.922, "c": 6.101}, "sites": [["La", "2d", "1/3", "2/3", 0.2457], ["O", "1a", 0, 0, 0], ["O", "2d", "1/3", "2/3", 0.6462]], "relaxed_in": "PBE+D3", "starting_structure": "a calculated one from the Materials Project"}, "values": {"bulk_modulus_in_GPa": 119, "shear_modulus_in_GPa": 42, "Young's_modulus_in_GPa": 112}, "notes_on_the_results": {"notes": ["Elastic constants in GPa (atoms relaxed under strains of about 1%, x along a and y in the plane of a and b): C₁₁ = 206, C₁₂ = 125, C₁₃ = 82.4, C₃₃ = 130, C₄₄ = 62.2, C₁₄ = 29.7.", "A polycrystal, by Hill's mean: bulk modulus 119 GPa, shear modulus 41.7 GPa, Young's modulus 112 GPa, Poisson's ratio 0.34. The crystal is so anisotropic that the mean is only a rough guide, since Reuss's and Voigt's bounds put the shear modulus between 33.4 and 50.0 GPa."]}, "run_times": {"this_calculation": ["Our DFT code, PBE+D3 relaxation in a fixed cell for the elastic constants, 4 runs (5 atoms, 288 k-points): from 8 s to 17 s (both of those: 3 steps) on 4 vCPUs, summing to 41 s."]}}